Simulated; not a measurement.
{"formula": "YSe2Cl2", "space_group": "C2/m", "property": "relaxed structure and formation energy", "method": {"name": "r²SCAN+rVV10", "program": "dft", "known_error": "On layered crystals in our tests, it missed measured formation enthalpies by 0.08 eV per atom and volumes by 1.9% on average. Its competing phases and elements may have used any of our builds. Put on one zero, their energies agreed within 0.13 meV per atom in nine of ten, but about one magnetic run in fifty ended in another state."}, "notes": ["The hull is built from a list of measured and predicted phases of these elements, in the same method. Most of those were relaxed by a learned potential and then loosely by DFT, which in a few left the potential's cell as it was.", "In our tests the cohesive energies of 22 transition metals missed by 0.4 eV per atom on average, and a compound carries its elements' errors in proportion.", "A label such as Se1 counts that element's sites, in the structure's order.", "Our list of phases has no other structure of this formula, so none was compared."], "caution": "Some of these results are doubtful; see the notes after them.", "structure": {"cell": {"a": 6.908, "b": 13.65, "c": 6.754, "beta": 110.45}, "sites": [["Y", "4g", 0, 0.1704, 0], ["Se", "4i", 0.1087, 0, 0.3003], ["Se", "4i", 0.2912, 0, 0.0793], ["Cl", "8j", 0.2063, 0.2228, 0.7421]], "relaxed_in": "r²SCAN+rVV10", "before_relaxation": {"source": "a calculated one from the Open Quantum Materials Database", "space_group": "C2/m", "cell": {"a": 7.046, "b": 13.708, "c": 7.232, "beta": 107.13}, "sites": [["Y", "4g", 0, 0.172, 0], ["Se", "4i", 0.1019, 0, 0.2743], ["Se", "4i", 0.2783, 0, 0.0546], ["Cl", "8j", 0.2027, 0.2328, 0.7567]]}}, "values": {"formation_energy_eV_per_atom": -1.736, "energy_above_hull_meV_per_atom": 78, "cohesive_energy_eV_per_atom": 4.21, "band_gap_eV": 1.03, "gap_is_direct": false, "least_direct_gap_eV": 1.15, "density_g_per_cm3": 3.54, "volume_Å3_per_atom": 29.84, "magnetic_order": "none", "dimensions_of_bonding": 2, "is_polar": false, "nearest_neighbours_Å": {"Se–Se": 2.27, "Y–Cl": 2.61}, "neighbours": {"Y": "4 Cl (2 at 2.61 and 2 at 2.70 Å) and 4 Se at 3.00 Å", "Se1": "1 Se at 2.27 Å and 2 Y at 3.00 Å", "Se2": "1 Se at 2.27 Å and 2 Y at 3.00 Å", "Cl": "2 Y at 2.61 and 2.70 Å (100° apart)"}, "lowest_mixture_of_other_formulas": [{"formula": "YCl3", "space_group": "Cmcm", "share_of_atoms": 0.533, "formation_energy_eV_per_atom": -2.705, "structure_is_from": "our own calculations"}, {"formula": "Se", "share_of_atoms": 0.275}, {"formula": "Y8Se15", "space_group": "Amm2", "share_of_atoms": 0.192, "formation_energy_eV_per_atom": -1.936, "structure_is_by_analogy": true}], "energy_above_that_mixture_meV_per_atom": 78}, "notes_on_the_results": {"notes": ["DFT reaches this structure both by itself and after a learned potential has taken the relaxation's first steps. No distortion of lower symmetry was looked for, except any that an order of spins or orbitals brings, so the crystal may be unstable against one.", "Through its 4 Se and 4 Cl, Y shares a face with 1 Y, and edges with 2 Y.", "The strongest bonds, judged by their lengths, form layers, and the shortest contact between those is Cl–Cl at 3.51 Å.", "The formation energy is relative to hcp Y (ferromagnetic in r²SCAN+rVV10, unlike the real metal; the moments lower that metal by about 40 meV per Y atom), trigonal Se and Cl₂ molecules.", "The YCl₃ in the mixture lies 29 meV per atom below a measured form, which is in space group C2/m (COD 1528118).", "No moments survive from a start with parallel spins.", "The band gap is indirect, from a point near k = (0.48, 0, −0.57) to a point near k = (0.22, 1, 0.31). The least direct gap lies at a point near k = (0.25, 0, 0.31). Here k is in the reciprocal axes of the conventional cell.", "At its size, the gap in r²SCAN+rVV10 is typically 20 to 40% too narrow, by our tests, and can be under half the real one."]}, "run_times": {"relaxation_and_ground_state": ["The learned potential PET-MAD, first guess at the structure, which DFT may not use (10 atoms): 13 s on 4 vCPUs (AMD EPYC).", "r²SCAN+rVV10 single point, 2 runs (10 atoms, spin-polarised): 23 s (40 k-points) and 24 s (36 k-points) on 4 vCPUs (Intel Xeon).", "r²SCAN+rVV10 relaxation, 3 runs (10 atoms): from 10 s (135 k-points, 2 steps) to 11 s (3×3×3 k-mesh, 8 steps) on 16 vCPUs (Intel Xeon), summing to 32 s.", "r²SCAN+rVV10 relaxation (10 atoms, 3×3×3 k-mesh, 2 steps): 13 s on 4 vCPUs (Intel Xeon).", "r²SCAN+rVV10 single point with band energies, 2 runs (10 atoms, 36 k-points): 9 s (bands at 40 k-points) and 10 s (bands at 81 k-points) on 16 vCPUs (Intel Xeon).", "r²SCAN+rVV10 single point with band energies (10 atoms, 36 k-points, bands at 10 k-points): 15 s on 4 vCPUs (Intel Xeon).", "Together these used 19 vCPU-minutes."]}}